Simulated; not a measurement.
{"formula": "MgNi2Ga5", "space_group": "Immm", "property": "optical response and colour of a metal", "method": {"name": "r²SCAN", "program": "dft", "known_error": "In our tests on 21 metals, its reflectance near 633 nm missed the measured one by 4 percentage points in the median, but by 19 to 28 in copper, TiN and AuAl₂, and in an earlier test by 38 in VN."}, "notes": ["The spectrum is that of independent particles, without local fields or spin–orbit coupling. The free electrons' damping isn't calculated, but taken as 0.1 eV. The transitions between bands are smeared by 0.1 eV, and their lifetimes, which would smooth peaks and dips, are left out.", "A reflectance is a flat surface's at normal incidence, and the colour is that of its mirror reflection in daylight. They and ε are means over polarisations. The film is free-standing and has that mean ε, and the sunlight is AM1.5G. The sphere is far smaller than the wavelength, and a value for a range is a mean over photon energy. The dip is the lowest clear local minimum from 390 to 750 nm, and its place is only rough.", "The lowest plasmon is taken as the first energy at which ε₁ rises through zero with an ε₂ under 2, or under 5 if that zero is sharp. The strongest peak of energy loss can lie far higher. Over 8 eV ε₁ often grazes zero, so the plasmon can be many eV wide, and another zero could have counted. Its energy hasn't been tested against measurement."], "values": {"unscreened_plasma_energy_of_free_electrons_eV": 5.54, "least_unscreened_plasma_energy_over_polarisations_eV": 5.19, "polarisation_of_plasmon_and_onset": "along a", "lowest_plasmon_eV": 14.71, "interband_onset_eV": null, "reflectance_percent": {"450 nm": 54, "550 nm": 60, "633 nm": 64, "650 nm": 63}, "permittivity_at_633_nm": {"ε1": -6.8, "ε2": 27}, "dip_in_reflectance": {"wavelength_nm": 460, "reflectance_percent": 54}, "interband_ε2": {"0.5 eV": 72, "0.75 eV": 50, "1 eV": 40, "1.25 eV": 40, "1.5 eV": 29, "2 eV": 25, "3 eV": 20, "5 eV": 7.5}, "plasmonic_quality_−ε1/ε2_at_633_nm": 0.25, "colour_CIELAB": {"L*": 82, "a*": 3, "b*": 5, "C*": 6}, "sunlight_absorbed_by_an_opaque_piece_percent": 34, "daylight_through_a_10_nm_film_percent": 21, "width_of_hyperbolic_range_eV": 0.0, "absorption_of_a_small_sphere_in_water_um2_per_um3": {"400 to 700 nm": 13, "700 to 1350 nm": 4.1}, "mean_interband_ε2_from_800_to_2500_nm": 44}, "structure": {"cell": {"a": 3.662, "b": 7.509, "c": 9.034}, "sites": [["Mg", "2a", 0, 0, 0], ["Ni", "4j", 0.5, 0, 0.243], ["Ga", "2d", 0.5, 0, 0.5], ["Ga", "8l", 0, 0.1946, 0.3445]], "relaxed_in": "r²SCAN", "starting_structure": "a calculated one from the Alexandria database"}, "ground_state": {"method": "r²SCAN", "program": "dft", "energy_above_hull_meV_per_atom": 111, "magnetic_order": "none"}, "notes_on_the_results": {"notes": ["The free electrons' plasma energy is 5.54 eV (6.1 along a, 5.3 along b and 5.2 along c). The plasmon is given for light polarised along a, where the crystal conducts best. With the transitions between bands, the lowest plasmon lies at 14.71 eV, where that polarisation's ε₁ rises through zero and ε₂, with the free electrons' part, is 0.32.", "For light polarised along a, the ε₂ of the transitions between bands is already over 1 at 0.3 eV, the lowest energy that is looked at, so no onset is given. A clear window, in which it stays under 1 just above the plasmon, is looked for only where the plasmon lies under 5 eV.", "At 633 nm, depending on the polarisation, it reflects 67% along a, 62% along b and 62% along c, a contrast of 6 points by the unrounded values.", "The absorption of a small sphere of it in water has no strong, clear peak between 0.5 and 5 eV, but rises to 61 μm² per μm³ by 5 eV. The sphere's plasmon needs ε₁ near −3.5 and a small ε₂.", "From 2.54 eV to 2.88 eV, ε₁ is negative for one polarisation and positive for another. But to count as hyperbolic it has to be larger in size than ε₂ in both, and no such range is 0.05 eV wide. Within that stretch it comes nearest at 2.72 eV, where ε is −1.3 + 16i along a, 2.6 + 19i along b and −4.6 + 22i along c."]}, "run_times": {"this_property": ["r²SCAN single point with independent-particle optics (8 atoms, 540 k-points, 270-point k-mesh for the optics, 105 bands, k·p interpolation between the k-points): 89 s on 4 vCPUs (AMD EPYC)."]}}